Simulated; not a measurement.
{"formula": "RbTlCuCl4", "space_group": "P2_1/m", "property": "relaxed structure and formation energy", "method": {"name": "r²SCAN+rVV10", "program": "our DFT code"}, "notes": ["DFT took every step of the relaxation. No distortion of lower symmetry was looked for, except any that an order of spins or orbitals brings, so the crystal may be unstable against one.", "The values with spin–orbit coupling rest on a further run, with no atom moved and the spins started along c. All the others leave it out. In our tests on six compounds, our DFT code and VASP differed by 0.01 eV per atom on average in the coupling's effect on the formation energy.", "The hull is built from a list of measured and predicted phases of these elements, in the same method. Most of those were relaxed by a learned potential and then loosely by DFT, which in a few left the potential's cell as it was.", "In our tests the cohesive energies of 22 transition metals missed by 0.4 eV per atom on average, and a compound carries its elements' errors in proportion.", "Without spin–orbit coupling, which lowers free atoms of Tl, Pb, Bi and Po, the cohesive energy is too high.", "A label such as Cl1 counts that element's sites, in the structure's order.", "The formation energy is relative to bcc Rb, hcp Tl, fcc Cu and Cl₂ molecules.", "Our list of phases has no other structure of this formula, so none was compared.", "r²SCAN binds monovalent Cu in halides too weakly against divalent Cu and the metal, by 0.3 to 0.5 eV for each Cu atom in our tests against measurement. So it makes the real CuCl, CuBr and CuI unstable, and halides with less Cu too stable.", "Its gap is called direct or indirect in the zone of the magnetic cell, which is twice as large as the crystal's primitive cell and folds its bands.", "Without a U, the gap in r²SCAN+rVV10 of a compound with moments on an open d shell can be several times too narrow.", "r²SCAN+rVV10 can choose the wrong magnetic order, or give one to a crystal that really has none."], "caution": "Some of these results are doubtful; see the notes after them.", "values": {"formation_energy_eV_per_atom": -1.32, "energy_above_hull_meV_per_atom": 63, "cohesive_energy_eV_per_atom": 3.11, "band_gap_eV": 0.44, "gap_is_direct": true, "least_direct_gap_eV": 0.44, "density_g_per_cm3": 4.16, "volume_Å3_per_atom": 28.25, "magnetic_order": "antiferromagnetic", "kind_of_order_is_decided_in_this_method": false, "net_moment_μB_per_formula_unit": 0.0, "formation_energy_with_spin_orbit_eV_per_atom": -1.293, "band_gap_with_spin_orbit_eV": 0.43, "dimensions_of_bonding": 3, "is_polar": false, "nearest_neighbours_Å": {"Cu–Cl": 2.2, "Tl–Cl": 3.14, "Rb–Cl": 3.24}, "neighbours": {"Rb": "9 Cl at 3.24 to 3.69 Å and 2 Cu at 3.49 and 3.57 Å", "Tl": "8 Cl at 3.14 to 3.62 Å [1 more Cl at 4.01 Å]", "Cu": "4 Cl (1 at 2.20, 1 at 2.23 and 2 at 2.25 Å) [CuCl₄ tetrahedron, angles 103 to 134°]", "Cl1": "1 Cu at 2.20 Å, 3 Tl (1 at 3.25 and 2 at 3.62 Å) and 1 Rb at 3.26 Å", "Cl2": "1 Cu at 2.23 Å, 4 Rb (1 at 3.35, 1 at 3.38 and 2 at 3.69 Å) and 1 Tl at 3.39 Å", "Cl3": "1 Cu at 2.25 Å, 2 Tl at 3.14 and 3.29 Å and 2 Rb at 3.24 and 3.42 Å"}, "shortest_distances_of_other_pairs_Å": {"Tl–Cu": 3.71}, "lowest_mixture_of_other_formulas": [{"formula": "RbCuCl3", "space_group": "I4/mcm", "share_of_atoms": 0.714, "formation_energy_eV_per_atom": -1.451, "structure_is_from": "the Materials Project"}, {"formula": "TlCl", "space_group": "Pm-3m", "share_of_atoms": 0.286, "formation_energy_eV_per_atom": -1.214, "structure_is_from": "the Materials Project"}], "energy_above_that_mixture_meV_per_atom": 63}, "structure": {"cell": {"a": 6.506, "b": 7.146, "c": 9.155, "beta": 111.67}, "sites": [["Rb", "2e", 0.2037, 0.25, 0.0502], ["Tl", "2e", 0.2841, 0.25, 0.574], ["Cu", "2e", 0.7804, 0.25, 0.2113], ["Cl", "2e", 0.6208, 0.25, 0.3858], ["Cl", "2e", 0.6541, 0.25, 0.9488], ["Cl", "4f", 0.0106, 0.011, 0.7266]], "relaxed_in": "r²SCAN+rVV10", "before_relaxation": {"source": "a calculated one from the Alexandria database", "space_group": "P2_1/m", "cell": {"a": 6.952, "b": 7.108, "c": 9.403, "beta": 109.32}, "sites": [["Rb", "2e", 0.2064, 0.25, 0.0456], ["Tl", "2e", 0.2738, 0.25, 0.5633], ["Cu", "2e", 0.7745, 0.25, 0.2128], ["Cl", "2e", 0.5952, 0.25, 0.3712], ["Cl", "2e", 0.6613, 0.25, 0.959], ["Cl", "4f", 0.0129, 0.0046, 0.7233]]}}, "notes_on_the_results": {"notes": ["The lowest orders that were compared lie within 1 meV per magnetic atom of each other, so in this method the crystal would order only below about 10 K, if at all, unless other pairs of spins couple more strongly.", "Through its 8 Cl, Tl shares edges with 4 Tl and 3 Cu, and corners with 2 Tl and 2 Cu. Through its 4 Cl, Cu shares edges with 3 Tl, and corners with 2 Tl. That count leaves out Rb.", "The magnetic order is undecided, since the lowest states are too close to rank with confidence.", "The gap depends on the order: in r²SCAN+rVV10 and on the same k-points, another state, with a net moment of 1.0 μB per formula unit, has a gap that is 0.09 eV narrower.", "Spin–orbit coupling changes the gap by at most a third, and on average narrows the direct gaps by under a third of the least one, so the bands are taken not to be inverted by it. Its band edges weren't searched for again with spin–orbit coupling, so its gap with that may be too wide."], "on_the_method": {"known_error": "On compounds with a large volume per atom in our tests, it missed measured formation enthalpies by 0.06 eV per atom and volumes by 1.7% on average. Its competing phases and elements may have used any of our builds. Put on one zero, their energies agreed within 0.13 meV per atom in nine of ten, but about one magnetic run in fifty ended in another state."}}, "run_times": {"relaxation_and_ground_state": ["The learned potential PET-MAD, first guess at the structure, which DFT may not use (14 atoms): 11 s on 4 vCPUs (AMD EPYC).", "Our DFT code, r²SCAN+rVV10 single point, 4 runs (14 atoms): from 18 s (54 k-points, light settings) to 39 s (24 k-points, spin-polarised) on 4 vCPUs (Intel Xeon), summing to 1.8 min.", "Our DFT code, r²SCAN+rVV10 single point, 37 runs (spin-polarised): from 5 s (14 atoms, 72 k-points, light settings) to 45 s (28 atoms, 40 k-points, light settings) on 16 vCPUs, summing to 12 min.", "Our DFT code, r²SCAN+rVV10 relaxation, 9 runs (spin-polarised): from 10 s (14 atoms, 24 k-points, 2 steps) to 47 s (14 atoms, 48 k-points, 6 steps) on 16 vCPUs, summing to 4.5 min.", "Our DFT code, r²SCAN+rVV10 single point with band energies, 3 runs (28 atoms, spin-polarised): from 31 s (18 k-points, bands at 12 k-points) to 62 s (48 k-points, bands at 47 k-points) on 16 vCPUs, summing to 2.2 min.", "Our DFT code, r²SCAN+rVV10+SOC single point with band energies (28 atoms, 18 k-points, bands at 12 k-points): 2.3 min on 16 vCPUs (Intel Xeon).", "Together these used 5.7 vCPU-hours."]}}